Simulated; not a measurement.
{"formula": "Ca2SnI6", "space_group": "P-31m", "property": "band gap", "method": {"name": "HSE06, without phonons or spin–orbit coupling, but for the values that name the coupling", "program": "dft", "known_error": "In our tests on 31 oxides and halides of Zn, Cd, Ga, In, Ge, Sn or Sb, HSE06's gap was nearly always narrower than the measured one, by 0.55 eV on average."}, "notes": ["The change that spin–orbit coupling makes to the gap is from HSE06 made self-consistent with it."], "structure": {"cell": {"a": 7.774, "c": 6.957}, "sites": [["Ca", "2c", "1/3", "2/3", 0], ["Sn", "1a", 0, 0, 0], ["I", "6k", 0.3384, 0, 0.2565]], "relaxed_in": "r²SCAN+rVV10", "starting_structure": "a calculated one from the Alexandria database"}, "values": {"band_gap_eV": 3.46, "gap_type": "direct", "valence_top_at": "A", "conduction_bottom_at": "A", "least_direct_gap_eV": 3.46, "band_gap_with_spin_orbit_eV": 3.25, "least_direct_gap_with_spin_orbit_eV": 3.25}, "ground_state": {"method": "r²SCAN+rVV10", "program": "dft", "energy_above_hull_meV_per_atom": 0, "band_gap_eV": 3.07, "band_gap_with_spin_orbit_eV": 2.87, "magnetic_order": "none"}, "run_times": {"this_property": ["HSE06 single point with band energies, 2 runs (9 atoms): 17 s (12 k-points, bands at 1 k-point) and 42 s (3×3×3 k-mesh, bands at 4 k-points) on 16 vCPUs (Intel Xeon).", "HSE06+SOC single point with band energies (9 atoms, 12 k-points, bands at 1 k-point): 1.7 min on 16 vCPUs (Intel Xeon).", "Together these used 42 vCPU-minutes."]}}